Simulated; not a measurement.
{"formula": "La2MgHfO6", "space_group": "P2_1/c", "property": "Seebeck coefficient against doping and temperature", "of": {"carriers": "electrons"}, "method": {"name": "Boltzmann equation at a constant relaxation time, on r²SCAN's bands with spin–orbit coupling", "program": "The DFT code and BoltzTraP2 26.3.1", "known_error": "In our only tests with gaps over 1 eV in r²SCAN, on three oxides and TiCoSb, whose gaps reach 2.2 eV, it fell short of all 14 measured coefficients, typically by a third. Our checks add no k-points between the lines that a note describes, so a value can occasionally be off by several times what they show, above all where many bands cross near an edge, as in a supercell."}, "notes": ["Each mass is that of one parabolic band with as many electrons and the same conductivity or Seebeck coefficient.", "The values without an axis are for grains of all orientations side by side. In so low a symmetry the axes are the conductivity's principal ones, which are found anew at each doping and temperature.", "While one sign of carrier conducts, the coefficient depends on how the relaxation time changes with energy, and not on its length. The second set of values has scattering in proportion to the density of states, which in doped crystals missed measurements by more, nearly always falling short, and sometimes had the wrong sign.", "Doping only moves the Fermi level in the static crystal's bands, which is crude at 10²¹ per cm³. Phonon drag and polarons are left out, and whether the crystal can be so doped or so heated isn't calculated.", "The remaining notes are on the crystal's structure and ground state.", "The gap in r²SCAN is typically 20 to 30% too narrow, by our tests."], "caution": "Some of these results are doubtful; see the notes after them.", "values": {"net_doping_per_cm3": [1e+18, 1e+19, 1e+20, 1e+21], "seebeck_coefficient_microvolt_per_K": {"300 K": [-722, -524, -327, -135], "600 K": [-778, -579, -381, -181], "900 K": [-807, -608, -410, -210]}, "seebeck_coefficient_with_scattering_by_density_of_states_microvolt_per_K": {"300 K": [-677, -479, -284, -103], "600 K": [-746, -548, -350, -151], "900 K": [-780, -582, -383, -183]}, "seebeck_coefficient_by_axis_microvolt_per_K": {"best conducting": {"300 K": [-723, -525, -328, -136], "600 K": [-776, -578, -379, -180], "900 K": [-804, -606, -407, -206]}, "second": {"300 K": [-709, -511, -313, -124], "600 K": [-771, -572, -374, -176], "900 K": [-803, -604, -406, -206]}, "third": {"300 K": [-747, -549, -351, -152], "600 K": [-794, -595, -397, -196], "900 K": [-825, -626, -428, -228]}}, "conductivity_over_relaxation_time_1e18_per_ohm_m_s": {"300 K": [0.0063, 0.063, 0.62, 5.4], "600 K": [0.0039, 0.039, 0.39, 3.5], "900 K": [0.0025, 0.025, 0.25, 2.3]}, "conductivity_over_relaxation_time_by_axis_1e18_per_ohm_m_s": {"best conducting": {"300 K": [0.011, 0.11, 1.1, 9.6], "600 K": [0.007, 0.069, 0.69, 6.1], "900 K": [0.0044, 0.044, 0.44, 4.0]}, "second": {"300 K": [0.0053, 0.053, 0.52, 4.2], "600 K": [0.003, 0.03, 0.3, 2.6], "900 K": [0.0019, 0.019, 0.19, 1.7]}, "third": {"300 K": [0.0025, 0.025, 0.25, 2.4], "600 K": [0.0018, 0.018, 0.18, 1.6], "900 K": [0.0013, 0.013, 0.12, 1.2]}}, "fermi_level_above_the_conduction_band_bottom_eV": {"300 K": [-0.16, -0.1, -0.04, 0.04], "600 K": [-0.38, -0.26, -0.14, -0.01], "900 K": [-0.62, -0.44, -0.26, -0.07]}, "conductivity_mass_in_electron_masses": {"300 K": [4.5, 4.5, 4.5, 5.2], "600 K": [7.2, 7.2, 7.3, 8.2], "900 K": [11, 11, 11, 12]}, "seebeck_mass_in_electron_masses": {"300 K": [5.9, 5.9, 5.8, 5.3], "600 K": [4.5, 4.5, 4.5, 4.1], "900 K": [3.8, 3.8, 3.8, 3.5]}, "highest_power_factor_over_relaxation_time_1e10_W_per_m_K2_s": {"300 K": 11, "600 K": 11, "900 K": 10}, "doping_at_that_power_factor_per_cm3": {"300 K": 6e+20, "600 K": 9e+20, "900 K": 1e+21}, "seebeck_coefficient_at_that_power_factor_microvolt_per_K": {"300 K": -182, "600 K": -195, "900 K": -210}, "gap_of_these_bands_eV": 4.99}, "structure": {"cell": {"a": 5.66, "b": 5.761, "c": 9.833, "beta": 124.92}, "sites": [["La", "4e", 0.2384, 0.0419, 0.7489], ["Mg", "2a", 0, 0, 0], ["Hf", "2d", 0.5, 0, 0.5], ["O", "4e", 0.1581, 0.2042, 0.451], ["O", "4e", 0.2443, 0.7079, 0.4484], ["O", "4e", 0.3463, 0.0296, 0.2516]], "relaxed_in": "r²SCAN", "starting_structure": "a calculated one from the Alexandria database"}, "ground_state": {"method": "r²SCAN", "program": "dft", "energy_above_hull_meV_per_atom": 0, "magnetic_order": "none"}, "notes_on_the_results": {"notes": ["The bands have a gap of 4.99 eV, against a gap of 4.99 eV without spin–orbit coupling. r²SCAN puts empty f bands too low and filled ones too high, so these results would be unreliable if the narrow f bands of La lay near a band edge, which this calculation doesn't tell.", "Within 0.3 eV of their bottom, the conduction bands have minima at Γ (one valley), at the zone-boundary point k = (0.5, 0, 0) (one valley), at the zone-boundary point k = (0.5, 0, 0) (one valley, 0.03 eV higher), at the zone-boundary point k = (0, 0.5, 0.5) (one valley, 0.15 eV higher) and further off at other points. Here k is in the reciprocal axes of the conventional cell. Valleys with a barrier of under 15 meV between them count as one. Where two bands cross, the interpolation can make the crossing look like a valley.", "The sums count the calculated bands' states within 1.2 eV of the band edges, with BoltzTraP2's limit on the Fermi function's argument (fd._FD_XMAX) set to 60. For the second set, our script finds the mean squared velocity at each energy in bins of 0.005 meV, on up to eight randomly shifted k-meshes. Some of the higher conduction bands in that range were left out, which can make the values at 900 K slightly off.", "BoltzTraP2 interpolated the bands from 327 k-points that symmetry leaves distinct, and misses further points near the edges by about 1 meV. The crystal's lattice planes lie up to 8.1 Å apart, so each k-point near a band edge was put on a line of 12 across the zone, at right angles to those planes. As a check, the sums were repeated with lines of half as many, and with a Fourier series that is smoother from one line to the next, each time with other random shifts. That changes the given tables of Seebeck coefficients and conductivities by 1% or less, with a coefficient's size taken as at least 86 μV/K and at most 500.", "The highest power factor is sought among the dopings of 10¹⁷ to 10²¹ per cm³ that give the coefficient the carriers' own sign, and leave the Fermi level within 0.5 eV of the gap. At 900 K it is still rising at one of those limits."]}, "run_times": {"this_property": ["r²SCAN+SOC single point with band energies, 2 runs (20 atoms, 36 k-points): 20 s (bands at 59 k-points) and 45 s (bands at 48 k-points) on 16 vCPUs.", "r²SCAN+SOC single point with band energies, 2 runs (20 atoms, 36 k-points, bands at 125 k-points): 2.0 to 3.4 min each on 16 vCPUs (Intel Xeon).", "BoltzTraP2, band interpolation and Boltzmann transport, 3 runs (20 atoms, 36 bands): from 52 s to 64 s (both of those: 327 irreducible k-points) on 4 vCPUs (AMD EPYC), summing to 2.8 min.", "BoltzTraP2, band interpolation and search for valleys (20 atoms, 36 bands, 83 irreducible k-points): 2 s on 4 vCPUs (Intel Xeon).", "Together these used 1.9 vCPU-hours."]}}